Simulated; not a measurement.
{"formula": "RbK5O3", "space_group": "C2/m", "property": "band gap", "method": {"name": "HSE06, without phonons or spin–orbit coupling, but for the values that name the coupling", "program": "dft", "known_error": "In our tests on 150 semiconductors to which it gave 1 to 4 eV, HSE06 missed the measured gap by 0.3 eV on average, and was up to about 1 eV too narrow in ionic ones."}, "notes": ["Coordinates of k are in the reciprocal axes of the conventional cell."], "structure": {"cell": {"a": 12.072, "b": 8.429, "c": 9.663, "beta": 109.56}, "sites": [["Rb", "4i", 0.2339, 0, 0.0435], ["K", "4g", 0, 0.3104, 0], ["K", "4i", 0.097, 0, 0.2905], ["K", "4i", 0.4461, 0, 0.6284], ["K", "8j", 0.175, 0.187, 0.6521], ["O", "2a", 0, 0, 0], ["O", "2c", 0, 0, 0.5], ["O", "4i", 0.3268, 0, 0.3479], ["O", "4i", 0.34, 0, 0.8262]], "relaxed_in": "r²SCAN+rVV10", "starting_structure": "a calculated one from the Alexandria database"}, "values": {"band_gap_eV": 1.76, "gap_type": "indirect", "valence_top_at": "zone-boundary point k = (0.5, 0.5, 0)", "conduction_bottom_at": "Γ", "least_direct_gap_eV": 1.84, "least_direct_gap_at": "Γ", "band_gap_with_spin_orbit_eV": 1.76}, "ground_state": {"method": "r²SCAN+rVV10", "program": "dft", "energy_above_hull_meV_per_atom": 91, "band_gap_eV": 0.81, "magnetic_order": "none"}, "notes_on_the_results": {"notes": ["Spin–orbit coupling doesn't change the gap in r²SCAN on this structure, and so is taken not to change HSE06's."]}, "run_times": {"this_property": ["HSE06 single point with band energies (18 atoms, 45 k-points, bands at 5 k-points): 28 s on 32 vCPUs (Intel Xeon).", "r²SCAN single point (18 atoms, 18 k-points): 20 s on 4 vCPUs (Intel Xeon).", "r²SCAN single point (18 atoms, 84 k-points): 10 s on 16 vCPUs (Intel Xeon).", "r²SCAN single point with band energies, 2 runs (18 atoms, 48 k-points): 12 s (bands at 30 k-points) and 20 s (bands at 104 k-points) on 16 vCPUs (Intel Xeon).", "r²SCAN+SOC single point with band energies (18 atoms, 45 k-points, with a search for the band edges over many further k-points): 47 s on 16 vCPUs (Intel Xeon).", "Together these used 40 vCPU-minutes.", "Of these, the runs added for a study of the band edges with spin–orbit coupling (methods run: r²SCAN, r²SCAN+SOC) used 25 vCPU-minutes.", "A calculation may also rest on runs that weren't added for it."]}}